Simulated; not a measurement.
{"formula": "AgSO3F", "space_group": "P2_1", "property": "elastic stiffness", "method": {"name": "r²SCAN, from the stresses under strains of about 1% with the atoms relaxed, at 0 K", "program": "dft", "known_error": "In our tests of r²SCAN on semiconductors and insulators without moments, the bulk modulus was typically 6% from the measured one (167 crystals), and the shear modulus 4%, mostly too high (57)."}, "notes": ["The constants are the independent ones, in Voigt's notation, with x along a and y in the plane of a and b.", "The first three moduli are a polycrystal's, as Hill's means of Reuss's and Voigt's bounds, and they give the sound speeds and the Debye temperature. The hydrostatic bulk modulus is a single crystal's, in the limit of zero pressure. The minimum conductivity is Cahill's estimate of what vibrations alone would carry in the same solid fully disordered, at high temperature, and isn't the crystal's.", "An elastically stable crystal can still have unstable vibrations.", "The remaining notes are on the crystal's structure and ground state.", "r²SCAN puts Cu's and Ag's filled d levels too high, so such a compound's gap is typically 0.8 to 1.5 eV too narrow, and can close."], "caution": "Some of these results are doubtful; see the notes after them.", "values": {"bulk_modulus_GPa": 31.7, "shear_modulus_GPa": 8.5, "young_modulus_GPa": 23.4, "poisson_ratio": 0.38, "elastically_stable": true, "elastic_constants_GPa": {"C11": 66.0, "C12": 40.7, "C13": 22.3, "C22": 62.0, "C23": 23.2, "C33": 27.8, "C44": 5.5, "C55": 5.9, "C66": 11.7, "C15": -1.3, "C25": -2.4, "C35": -1.0, "C46": -0.3}, "density_g_per_cm3": 4.11, "hydrostatic_bulk_modulus_GPa": 26.9, "bulk_modulus_bounds_GPa": [26.9, 36.5], "shear_modulus_bounds_GPa": [7.8, 9.3], "universal_anisotropy_index": 1.3, "bulk_over_shear_modulus": 3.72, "young_moduli_along_x_y_z_GPa": [36.7, 32.2, 17.8], "linear_compressibilities_along_x_y_z_per_TPa": [3.0, 2.59, 31.7], "longitudinal_sound_speed_km_per_s": 3.23, "transverse_sound_speed_km_per_s": 1.44, "mean_sound_speed_km_per_s": 1.62, "debye_temperature_K": 201, "minimum_lattice_thermal_conductivity_W_per_m_K": 0.59}, "structure": {"cell": {"a": 5.402, "b": 8.205, "c": 7.57, "beta": 94.94}, "sites": [["Ag", "2a", 0.2074, 0, 0.1942], ["Ag", "2a", 0.2076, 0.5253, 0.2227], ["S", "2a", 0.2742, 0.2844, 0.6511], ["S", "2a", 0.3231, 0.7619, 0.8228], ["O", "2a", 0.0593, 0.2676, 0.7523], ["O", "2a", 0.2156, 0.6151, 0.8896], ["O", "2a", 0.2201, 0.9144, 0.8791], ["O", "2a", 0.2632, 0.4164, 0.5261], ["O", "2a", 0.4067, 0.2599, 0.1705], ["O", "2a", 0.488, 0.7646, 0.2457], ["F", "2a", 0.2396, 0.7582, 0.6177], ["F", "2a", 0.2587, 0.1233, 0.5315]], "relaxed_in": "r²SCAN", "starting_structure": "a calculated one from the Materials Project"}, "ground_state": {"method": "r²SCAN", "program": "dft", "energy_above_hull_meV_per_atom": 0, "magnetic_order": "none"}, "notes_on_the_results": {"notes": ["The crystal is so anisotropic that its polycrystal's bulk modulus, and what follows from that, is only a rough guide."]}, "run_times": {"this_property": ["r²SCAN relaxation in a fixed cell for the elastic constants, 9 runs (24 atoms, 60 k-points): from 15 s (2 steps) to 46 s (6 steps) on 16 vCPUs (AMD EPYC), summing to 5.2 min."]}}